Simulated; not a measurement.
{"formula": "C8H12Cl4N4S2Zn", "space_group": "P-1", "property": "refractive index and optical absorption", "method": {"name": "r²SCAN+rVV10 by independent particles, moved to HSE06's gap, without excitons, local fields, phonons or spin–orbit coupling", "program": "dft", "known_error": "In our tests on three crystals of molecules or rare-gas atoms the refractive index was 6 to 9% too high, partly because their relaxed cells are denser than the measured ones."}, "notes": ["Local fields, which are strong in a molecule or a molecular ion, would lower the index most along its bonds, and can halve the birefringence.", "The onsets rest on HSE06's gap, which is too narrow in such crystals, and leave out excitons, which lower a real edge and so take back much of that error, or reverse it. In our two tests, that gap lay 0.3 and 0.4 eV above the measured edge of absorption.", "Coordinates of k are in the reciprocal axes of the conventional cell.", "The remaining notes are on the crystal's structure and ground state.", "In a crystal of molecules, the gap in r²SCAN+rVV10 was typically 35 to 45% narrower than by G₀W₀ in our tests."], "values": {"refractive_index_at_long_wavelengths": 1.78, "electronic_permittivity": 3.18, "refractive_index_at_589_nm": 1.82, "refractive_index_at_589_nm_by_polarisation": {"at 7° from b": 1.71, "at 43° from c": 1.85, "at 40° from a": 1.91}, "birefringence_at_long_wavelengths": 0.182, "birefringence_at_589_nm": 0.201, "abbe_number": 26, "onset_of_direct_absorption_at_1_per_μm_eV": 4.29, "onset_above_band_gap_eV": 0.21, "onset_of_direct_absorption_at_10_per_μm_eV": 4.36, "direct_absorption_at_589_nm_per_μm": 0, "efficiency_of_an_ideal_solar_cell_0.5_μm_thick_by_direct_absorption_percent": 0.0}, "structure": {"cell": {"a": 8.863, "b": 9.463, "c": 11.675, "alpha": 66.02, "beta": 89.13, "gamma": 61.8}, "sites": [["Zn", "2i", 0.2229, 0.1308, 0.2425], ["C", "2i", 0.1179, 0.2724, 0.7925], ["C", "2i", 0.1287, 0.6427, 0.3666], ["C", "2i", 0.1777, 0.6094, 0.2659], ["C", "2i", 0.2381, 0.6237, 0.4726], ["C", "2i", 0.3374, 0.788, 0.0473], ["C", "2i", 0.3556, 0.5267, 0.2467], ["C", "2i", 0.3664, 0.7175, 0.6961], ["C", "2i", 0.4228, 0.6006, 0.1511], ["N", "2i", 0.0372, 0.6605, 0.176], ["N", "2i", 0.2303, 0.8809, 0.6293], ["N", "2i", 0.27, 0.2159, 0.8614], ["N", "2i", 0.4764, 0.3483, 0.3329], ["H", "2i", 0.0552, 0.6332, 0.0992], ["H", "2i", 0.1232, 0.9177, 0.6685], ["H", "2i", 0.1781, 0.7488, 0.481], ["H", "2i", 0.1985, 0.8601, 0.0468], ["H", "2i", 0.2539, 0.5167, 0.5652], ["H", "2i", 0.2362, 0.9785, 0.5515], ["H", "2i", 0.2733, 0.2461, 0.936], ["H", "2i", 0.3516, 0.7925, 0.9531], ["H", "2i", 0.376, 0.1788, 0.8214], ["H", "2i", 0.3665, 0.5957, 0.4515], ["H", "2i", 0.3946, 0.8609, 0.0622], ["H", "2i", 0.4465, 0.2749, 0.4113], ["S", "2i", 0.0967, 0.2678, 0.6479], ["S", "2i", 0.3598, 0.5579, 0.8338], ["Cl", "2i", 0.0221, 0.0924, 0.1643], ["Cl", "2i", 0.1202, 0.2472, 0.3807], ["Cl", "2i", 0.2698, 0.3323, 0.0823], ["Cl", "2i", 0.4816, 0.8661, 0.345]], "relaxed_in": "r²SCAN+rVV10", "starting_structure": "a measured one from the Crystallography Open Database"}, "ground_state": {"method": "r²SCAN+rVV10", "program": "dft", "energy_above_hull_meV_per_atom": 169, "magnetic_order": "none"}, "notes_on_the_results": {"notes": ["Every transition is moved up by 0.81 eV, which makes the least direct gap 4.29 eV, as in HSE06. The band gap in HSE06 is 4.09 eV, and without phonons nothing is absorbed between the two.", "The transition across r²SCAN+rVV10's least direct gap, at a point near k = (0.42, 0.03, −0.45), is weak: its Kane energy 2|p|²/m is 0.61 eV, as a mean over polarisations. The first transition at that point whose mean Kane energy is 1 eV or more lies 0.60 eV higher. But absorption is strong just above that gap, so the transition across the least direct gap doesn't describe the edge.", "Some polarisation reaches 1 per μm at 4.29 eV, and at 4.52 eV all of them do, a spread of 0.22 eV. The first polarisation lies nearly perpendicular to the ab plane and the last nearly perpendicular to the bc plane, 81° apart.", "Up to 11 eV, the mean ε₂, smoothed by 0.1 eV, has 6 peaks, of which the lowest in energy and the most prominent are 1.6 at 4.5 eV, 2.2 at 5.2 eV, 2.8 at 6.9 eV and 2.6 at 7.5 eV."]}, "run_times": {"this_property": ["HSE06 single point with band energies (62 atoms, 12 k-points, bands at 7 k-points): 34 s on 32 vCPUs (AMD EPYC).", "r²SCAN+rVV10 single point with independent-particle optics (62 atoms, 36 k-points, 287 bands, k·p interpolation between the k-points): 64 s on 16 vCPUs (AMD EPYC).", "r²SCAN+rVV10 single point with independent-particle optics (62 atoms, 36 k-points, 1 k-point for the optics, 93 empty bands): 51 s on 16 vCPUs (AMD EPYC).", "Together these used 49 vCPU-minutes."]}}